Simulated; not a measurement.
{"formula": "MgRuPtAl", "space_group": "F-43m", "property": "plasma frequency and Fermi velocity", "method": {"name": "r²SCAN", "program": "The DFT code and BoltzTraP2 26.3.1", "known_error": "In our tests on 28 metals, its plasma frequencies missed the measured ones by 13% in the median and were mostly too high, most of all in the magnets Fe and FeSn, at 1.7 and 2.6 times the measured."}, "notes": ["BoltzTraP2 interpolated the bands from 120 irreducible k-points. The sums over the Fermi surface are at 300 K, without spin–orbit coupling. The plasma frequency is Drude's, unscreened. All electrons are taken to have one mean free path λ, which isn't calculated. Correlations that make electrons heavier are left out."], "values": {"plasma_frequency_eV": 6.24, "rms_fermi_velocity_1e5_m_per_s": 8.52, "resistivity_times_mean_free_path_1e-16_ohm_m2": 10.8}, "structure": {"cell": {"a": 6.088}, "sites": [["Mg", "4a", 0, 0, 0], ["Ru", "4c", 0.25, 0.25, 0.25], ["Pt", "4d", 0.75, 0.75, 0.75], ["Al", "4b", 0.5, 0.5, 0.5]], "relaxed_in": "r²SCAN", "starting_structure": "a calculated one from the Alexandria database"}, "ground_state": {"method": "r²SCAN", "program": "dft", "energy_above_hull_meV_per_atom": 75, "magnetic_order": "none"}, "notes_on_the_results": {"notes": ["On their own k-mesh, these sums have 0.29 states per eV and atom at the Fermi level."]}, "run_times": {"this_property": ["r²SCAN single point with band energies, 3 runs (4 atoms, 9×9×9 k-mesh): from 6 s (bands at 56 k-points) to 11 s (bands at 320 k-points) on 4 vCPUs (AMD EPYC), summing to 24 s.", "BoltzTraP2, band interpolation and Boltzmann transport, 2 runs (4 atoms, 3 bands): 10 s (56 irreducible k-points) and 12 s (120 irreducible k-points) on 4 vCPUs (AMD EPYC).", "Together these used 3.1 vCPU-minutes."]}}